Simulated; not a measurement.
{"formula": "YInMo2O8", "space_group": "P-3m1", "property": "effective masses", "method": {"name": "r²SCAN+U without spin–orbit coupling or phonons, as the bare bands' conductivity masses, averaged over each edge's carriers at 300 K", "program": "The DFT code and BoltzTraP2 26.3.1", "known_error": "We have no test on the edges of a gap that may lie between d levels, whose masses depend strongly on the functional and the U."}, "notes": ["A carrier's mass is the harmonic mean over directions.", "The distance to the next band is the least at one k-point, among the states within 0.1 eV of the edge.", "The remaining notes are on the crystal's structure and ground state.", "In our tests on oxides, the gap in r²SCAN with a U missed measured ones by 0.5 eV on average, and was about as often too wide as too narrow."], "values": {"electron_mass_mₑ": 1.6, "electron_masses_by_direction_mₑ": {"in the ab plane": 1.1, "along c": 18}, "electron_density_of_states_mass_mₑ": 3.8, "effective_density_of_conduction_states_at_300_K_per_cm3": 1.9e+20, "conduction_bottom_at": "A", "distance_to_the_next_conduction_band_eV": 0.0, "hole_mass_mₑ": 2.6, "hole_masses_by_direction_mₑ": {"in the ab plane": 6.7, "along c": 1.2}, "hole_density_of_states_mass_mₑ": 2.8, "effective_density_of_valence_states_at_300_K_per_cm3": 1.2e+20, "valence_top_at": "A", "distance_to_the_next_valence_band_eV": 1.11}, "structure": {"cell": {"a": 5.978, "c": 7.432}, "sites": [["Y", "1a", 0, 0, 0], ["In", "1b", 0, 0, 0.5], ["Mo", "2d", "1/3", "2/3", 0.2643], ["O", "2d", "1/3", "2/3", 0.4956], ["O", "6i", 0.1702, 0.8298, 0.1868]], "relaxed_in": "r²SCAN+U (U = 2.7 eV on Mo)", "starting_structure": "a calculated one from the Open Quantum Materials Database"}, "ground_state": {"method": "r²SCAN+U", "program": "dft", "energy_above_hull_meV_per_atom": 161, "magnetic_order": "none"}, "notes_on_the_results": {"notes": ["Two bands meet at the conduction bottom, to within 5 meV."]}, "run_times": {"this_property": ["r²SCAN+U single point with band energies (12 atoms, 240 k-points, bands at 38 k-points): 18 s on 4 vCPUs (AMD EPYC).", "r²SCAN+U single point with band energies, 4 runs (12 atoms, 240 k-points): from 9 s (bands at 219 k-points) to 15 s (bands at 320 k-points) on 16 vCPUs (AMD EPYC), summing to 49 s.", "BoltzTraP2, band interpolation and Boltzmann transport (12 atoms, 5 bands, 420 irreducible k-points): 7 s on 4 vCPUs (AMD EPYC).", "Together these used 15 vCPU-minutes."]}}